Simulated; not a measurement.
{"formula": "Ca2CdNpO6", "space_group": "R3", "property": "refractive index and optical absorption", "method": {"name": "r²SCAN by independent particles, moved to HSE06's gap, without excitons, local fields, phonons or spin–orbit coupling", "program": "our DFT code", "known_error": "We have no test on magnets, and in our tests on 54 other crystals with direct gaps over 1.2 eV, it missed the refractive index measured below the gap by 3% on average."}, "notes": ["In a magnet one shift for all transitions is crude, and those within an ion's own shell, which colour many such crystals, are missing. With Np, spin–orbit coupling could lower the edge by anything from almost nothing to about 1.2 eV, and no value from this spectrum is corrected for that. If p, d or f levels of Np form a band edge, spin–orbit coupling mixes them, which can brighten a weak or forbidden transition, though not one that parity forbids. r²SCAN misplaces the f levels of Np, so the transitions from or to them are unreliable.", "Spin–orbit coupling, which is left out, splits a partly filled f shell, and may change the gap and this spectrum markedly.", "The onsets share the error of HSE06's gap. We have no test on such magnets, and in our tests on four magnetic dioxides of actinides HSE06 missed the measured gap by 0.3 eV on average.", "The remaining notes are on the crystal's structure and ground state.", "A partly filled 5f shell has several states in r²SCAN, and a calculation can end in one that is up to 0.1 eV per atom above the lowest, with another gap and another ranking of the magnetic orders.", "The ground state's moments on neptunium are the spins alone, without the orbital moments that spin–orbit coupling brings. The real moments on neptunium, and their order, may be quite different, or they may vanish.", "r²SCAN puts the filled 5f levels of neptunium too high and the empty ones too low, so the real gap may be much wider than r²SCAN's, as it was by 1.5 to 2 eV in our tests of three dioxides.", "With spin–orbit coupling a gap in r²SCAN is usually too narrow, so it needn't be nearer the real one than the gap without.", "r²SCAN can choose the wrong magnetic order, or give one to a crystal that really has none."], "caution": "The crystal's structure or ground state is in some doubt; see the notes after the results.", "structure": {"cell": {"a": 5.775, "c": 14.805}, "sites": [["Ca", "3a", 0, 0, 0], ["Ca", "3a", 0, 0, 0.4922], ["Cd", "3a", 0, 0, 0.2175], ["Np", "3a", 0, 0, 0.7088], ["O", "9b", 0.0012, 0.3866, 0.4457], ["O", "9b", 0.0681, 0.6928, 0.2876]], "relaxed_in": "r²SCAN", "starting_structure": "a calculated one from the Alexandria database"}, "values": {"refractive_index_at_long_wavelengths": 2.0, "electronic_permittivity": 4.0, "refractive_index_at_589_nm": 2.05, "refractive_index_at_589_nm_by_polarisation": {"across c": 2.06, "along c": 2.04}, "birefringence_at_long_wavelengths": 0.019, "birefringence_at_589_nm": 0.019, "abbe_number": 28, "onset_of_direct_absorption_at_1_per_μm_eV": 4.59, "onset_above_band_gap_eV": 0.77, "onset_of_direct_absorption_at_10_per_μm_eV": 4.78, "direct_absorption_at_589_nm_per_μm": 0, "efficiency_of_an_ideal_solar_cell_0.5_μm_thick_by_direct_absorption_percent": 0.0}, "ground_state": {"method": "r²SCAN", "program": "our DFT code", "energy_above_hull_meV_per_atom": 30, "magnetic_order": "antiferromagnetic", "kind_of_order_is_decided_in_this_method": false}, "repeats": [{"of": "an absorption spectrum", "report": ["Optical spectrum by independent particles, in VASP with r²SCAN, on the structure that r²SCAN relaxed in our DFT code, without excitons, local fields, phonons or spin–orbit coupling. It takes from our DFT code what the highest bands add to ε₁. VASP's own direct gap at our DFT code's k-point is 2.16 eV, against 2.16 in our DFT code. VASP's spectrum is moved to the first run's gaps in HSE06, which weren't repeated here.", "It gives: Kane energy of the transition across the least direct gap, 0.00 eV; photon energy at which absorption reaches 1 per μm, 4.63 eV; height of the onset of absorption above the band gap, 0.81 eV; absorption coefficient at 589 nm, 0.00 per μm; refractive index at 589 nm, 2.05; birefringence at 589 nm, 0.019; electronic permittivity by independent particles, 4.00; Abbe number, 28.6; long-wave birefringence by independent particles, 0.018; limiting solar efficiency of a film 500 nm thick, 0.0%."]}], "notes_on_the_results": {"notes": ["Every transition is moved up by 1.78 eV, which makes the least direct gap 3.93 eV, as in HSE06. The band gap in HSE06 is 3.82 eV, and without phonons nothing is absorbed between the two.", "The transition across r²SCAN's least direct gap is forbidden or nearly so: its Kane energy 2|p|²/m is under 0.01 eV. No transition at that point up to 3.0 eV higher has a mean Kane energy of 1 eV.", "Direct absorption that is under 1 per μm, but can still matter in a thick piece, begins at the least direct gap of 3.93 eV.", "The polarisations' onsets lie close together: their spread, from where one reaches 1 per μm to where all do, is 0.02 eV.", "Up to 11 eV, the mean ε₂, smoothed by 0.1 eV, has peaks of 3.9 at 5.6 eV, 4.7 at 6.9 eV and 4.9 at 7.4 eV.", "The remaining notes are on the crystal's structure and ground state.", "The magnetic order is undecided, since the lowest states are too close to rank with confidence.", "The gap depends on the order: in r²SCAN and on the same k-points, another state, with a net moment of 1.0 μB per formula unit, has a gap that is 0.11 eV narrower."]}, "run_times": {"this_property": ["Our DFT code, HSE06 single point with band energies, 2 runs (20 atoms, 32 k-points, bands at 1 k-point, spin-polarised): 3.1 to 3.9 min each on 16 vCPUs (Intel Xeon).", "Our DFT code, PBEsol+U single point, 2 runs (20 atoms, 16 k-points, spin-polarised): 19 to 31 s each on 4 vCPUs (Intel Xeon).", "Our DFT code, PBEsol+U search for the lowest filling of the orbitals (20 atoms, 16 k-points, spin-polarised, light settings): 24 s on 4 vCPUs (Intel Xeon).", "Our DFT code, r²SCAN single point with independent-particle optics, 2 runs (20 atoms, 196 k-points, spin-polarised): 71 s (1 k-point for the optics, 73 empty bands) and 33 min (105 empty bands, k·p interpolation between the k-points) on 16 vCPUs (Intel Xeon).", "Together these used 11 vCPU-hours."]}}